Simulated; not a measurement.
{"material": "amorphous SiO₂ on monolayer MoS₂", "family": "amorphous insulators on monolayer channels", "design": {"channel": "MoS2", "host": "Si", "guest": null, "share": 0.4, "nitrogen": 0}, "what": "one periodic stack of amorphous SiO₂ and monolayer MoS₂, with two interfaces", "formula": "Mo12H8O88S24Si42", "method": "A stack is periodic, with one perfect trigonal prismatic sheet of 12 formula units between the two faces of a film of the insulator. The film was melted and quenched alone by the learned potential PET-MAD, with every mass set to 25 u, and four hydrogens on each face, which extra anions balance (two H₂O in an oxide). Restraints kept it within 21 Å, the anions apart, and each hydrogen on an anion near its face. That potential, with D3's dispersion, laid the sheet on the film and set the stack's height. Then r²SCAN+rVV10 relaxed its atoms for up to about eight steps at Γ, and r²SCAN at one other k-point lined up the sheet and the film's middle by the potentials at their atoms. The insulator's edges are medians over 6 cells of the glass alone, which PET-MAD quenched and r²SCAN relaxed. They are from PBE0 with 1/ε∞ of exact exchange, in one snapshot of PET-MAD's zero-point and 300 K vibrations. The sheet is cut from the 2H crystal, as r²SCAN+rVV10 relaxes that. Its edges are the free sheet's in HSE06, each moved as spin–orbit coupling moves r²SCAN's. The code is our DFT code, but for the crystal, the spin–orbit shifts and the glass's ε∞, which are VASP's.", "check_against_measurements": {"summary": "This method failed its check, against 20 barriers for holes by photoemission on MoS₂ and WS₂ of one or more layers. A change of insulator was 1.31 eV off (root mean square), where 0.5 was allowed and predicting no change gives 1.28. The values were 1.0 eV off, and the worst, one each of TiO₂ and ZnO, 2.5 eV. Three changes of channel on silica were 0.95 eV off, against 0.57. Six conduction edges by internal photoemission were from 0.4 eV too low to 1.4 eV too high. These figures are from before hydrogen was tethered to the anions in the melt. The channel's gap, which the barrier for electrons subtracts, is unchecked, as are the density, the permittivity and the bonds.", "properties": {}}, "caveats": ["The barriers rest on the dipoles of the film's faces, which the potential and the assumed amount of hydrogen set, and the standard errors leave that out. The potential feels no long-range field, and nothing keeps a film unpolarised. So a stack's barriers are for the film's middle, between faces whose own can differ by 2 eV. An insulator that is grown on a sheet may meet it quite differently, and its screening of the sheet's gap isn't included.", "A stack has a gap if r²SCAN gives it over 0.3 eV at its one k-point. The others are averaged in, and the mean is unsound if they are the majority.", "By our own rule, a cell is partly crystallised if its cations' strongest Bragg peak is over half a perfect crystal's. Glassy ones have 0.15 to 0.4 of it, and some lie between.", "The hybrid's gaps of these glasses can miss those of real films by about 2 eV either way. Silica's is 9.9 eV against a measured 8.9 (Afanas'ev and Stesmans, 2000).", "The quick quench leaves defects in some films, such as molecules of water, or silicon with under four anions."], "against_photoemission": "In this design's mean, the insulator's conduction edge over the channel's valence edge is 1.62 eV above one group's measured value. In this design's estimate for four sheets, against channels of more than one layer, the insulator's conduction edge over the channel's valence edge is 1.18 eV above one group's measured value.", "this_stack": {"electron_barrier_ev": null, "hole_barrier_ev": 3.825, "r2scan_gap_at_one_k_point_ev": 2.032}, "mean_of_all_stacks": {"electron_barrier_ev": null, "hole_barrier_ev": 4.207, "percent_with_a_gap": 75.0}, "partly_crystallised": false, "strongest_bragg_peak_of_the_cations": 0.222, "closest_pair_across_without_hydrogen": {"atoms": "S–O", "angstrom": 2.8}, "hydrogens_on_no_anion": 0, "quench_ps": 13.8, "structure_from_learned_potential": {"lattice_angstrom": [[11.0, 0.0, 0.0], [-5.5, 9.526, 0.0], [0.0, 0.0, 27.729]], "sites_fractional": [["Mo", 0.1405, 0.6589, 0.0604], ["S", 0.8076, 0.3256, 0.0046], ["S", 0.8079, 0.3253, 0.1169], ["Mo", 0.3061, 0.9915, 0.0612], ["S", 0.9738, 0.6584, 0.0044], ["S", 0.9749, 0.6595, 0.1167], ["Mo", 0.1398, 0.1582, 0.0608], ["S", 0.8081, 0.8254, 0.0041], ["S", 0.8069, 0.8259, 0.1161], ["Mo", 0.306, 0.4909, 0.0602], ["S", 0.9745, 0.159, 0.0045], ["S", 0.9729, 0.1581, 0.1166], ["Mo", 0.4731, 0.8254, 0.0601], ["S", 0.1398, 0.4917, 0.0044], ["S", 0.1409, 0.4926, 0.1164], ["Mo", 0.4725, 0.3241, 0.0613], ["S", 0.1408, 0.9923, 0.0048], ["S", 0.1396, 0.9919, 0.117], ["Mo", 0.6408, 0.6587, 0.0599], ["S", 0.3069, 0.3243, 0.0047], ["S", 0.3053, 0.3253, 0.117], ["Mo", 0.8078, 0.9922, 0.0601], ["S", 0.4731, 0.6578, 0.004], ["S", 0.4735, 0.6579, 0.1155], ["Mo", 0.6405, 0.1588, 0.0607], ["S", 0.3062, 0.826, 0.0044], ["S", 0.3065, 0.8253, 0.1164], ["Mo", 0.8084, 0.492, 0.0606], ["S", 0.472, 0.1578, 0.0059], ["S", 0.4737, 0.1581, 0.1174], ["Mo", 0.9742, 0.8253, 0.0605], ["S", 0.64, 0.4902, 0.0049], ["S", 0.6416, 0.4932, 0.1164], ["Mo", 0.9741, 0.3251, 0.0606], ["S", 0.6409, 0.9929, 0.0042], ["S", 0.6409, 0.9918, 0.1162], ["O", 0.2012, 0.1925, 0.4757], ["O", 0.0119, 0.6763, 0.7552], ["Si", 0.9878, 0.8774, 0.3692], ["Si", 0.0259, 0.6731, 0.8113], ["O", 0.5277, 0.0737, 0.5256], ["Si", 0.2734, 0.4127, 0.2937], ["Si", 0.7693, 0.716, 0.2909], ["O", 0.0512, 0.5013, 0.3116], ["O", 0.5809, 0.5745, 0.7937], ["Si", 0.1565, 0.209, 0.5306], ["O", 0.5254, 0.5716, 0.7041], ["O", 0.4729, 0.7356, 0.7593], ["O", 0.3079, 0.6974, 0.449], ["O", 0.4582, 0.802, 0.205], ["O", 0.0453, 0.6525, 0.4317], ["Si", 0.1747, 0.6385, 0.4135], ["O", 0.6717, 0.1638, 0.2939], ["Si", 0.9277, 0.2064, 0.5832], ["O", 0.6337, 0.2359, 0.4473], ["O", 0.9959, 0.3508, 0.6133], ["Si", 0.8233, 0.9467, 0.7678], ["Si", 0.8132, 0.5165, 0.8644], ["O", 0.3081, 0.5693, 0.3064], ["O", 0.5728, 0.8835, 0.5607], ["O", 0.5858, 0.7988, 0.4722], ["O", 0.7024, 0.9958, 0.3545], ["O", 0.3612, 0.0831, 0.4602], ["O", 0.4422, 0.0133, 0.2415], ["Si", 0.5898, 0.4318, 0.7861], ["O", 0.3018, 0.2035, 0.3889], ["O", 0.5551, 0.2162, 0.9096], ["Si", 0.3123, 0.1481, 0.7954], ["Si", 0.0703, 0.5168, 0.5993], ["O", 0.1317, 0.0596, 0.6632], ["O", 0.7058, 0.4175, 0.5176], ["O", 0.2312, 0.6847, 0.7232], ["O", 0.0139, 0.2187, 0.5331], ["O", 0.1806, 0.1569, 0.8223], ["Si", 0.0342, 0.3915, 0.3537], ["O", 0.1961, 0.3531, 0.2428], ["Si", 0.6468, 0.3851, 0.463], ["O", 0.8942, 0.6943, 0.8401], ["O", 0.6678, 0.4244, 0.8346], ["O", 0.8765, 0.2672, 0.3589], ["O", 0.9053, 0.1231, 0.2916], ["O", 0.9371, 0.0924, 0.6176], ["O", 0.9624, 0.5207, 0.5594], ["O", 0.6584, 0.7225, 0.6296], ["Si", 0.5181, 0.0817, 0.676], ["O", 0.4962, 0.4846, 0.2184], ["O", 0.5034, 0.9625, 0.4361], ["O", 0.1097, 0.6262, 0.6419], ["O", 0.9501, 0.2039, 0.8243], ["Si", 0.7787, 0.3681, 0.7208], ["Si", 0.0212, 0.1089, 0.8079], ["Si", 0.7819, 0.1355, 0.323], ["Si", 0.5744, 0.6704, 0.7513], ["O", 0.1744, 0.1222, 0.3031], ["O", 0.2129, 0.55, 0.5697], ["O", 0.4557, 0.9502, 0.8837], ["O", 0.6626, 0.7588, 0.3145], ["O", 0.9789, 0.0719, 0.7497], ["O", 0.743, 0.7879, 0.5416], ["Si", 0.5054, 0.6341, 0.6541], ["O", 0.7687, 0.1554, 0.5674], ["O", 0.8266, 0.2984, 0.7636], ["O", 0.2854, 0.3557, 0.5479], ["O", 0.9183, 0.4918, 0.6956], ["O", 0.131, 0.8312, 0.6859], ["O", 0.6862, 0.4356, 0.7419], ["O", 0.9087, 0.7737, 0.3241], ["Si", 0.0381, 0.0239, 0.6156], ["Si", 0.7972, 0.176, 0.8011], ["Si", 0.3334, 0.5077, 0.5697], ["O", 0.6606, 0.2279, 0.6902], ["O", 0.9505, 0.52, 0.8385], ["O", 0.7874, 0.4886, 0.9191], ["O", 0.3763, 0.0913, 0.6732], ["Si", 0.5178, 0.1423, 0.2796], ["Si", 0.906, 0.6592, 0.4461], ["O", 0.2422, 0.7467, 0.2649], ["Si", 0.216, 0.9982, 0.6938], ["O", 0.8953, 0.9419, 0.8216], ["O", 0.3924, 0.5047, 0.6227], ["O", 0.178, 0.7908, 0.8293], ["O", 0.4865, 0.3589, 0.4569], ["Si", 0.398, 0.7781, 0.7157], ["O", 0.9352, 0.8565, 0.6109], ["O", 0.2288, 0.7171, 0.3613], ["Si", 0.5885, 0.8377, 0.3381], ["O", 0.6889, 0.5454, 0.2882], ["Si", 0.0379, 0.1315, 0.3207], ["O", 0.1556, 0.9351, 0.3645], ["Si", 0.6039, 0.041, 0.5701], ["O", 0.9196, 0.7961, 0.4184], ["Si", 0.593, 0.7729, 0.5293], ["Si", 0.3379, 0.2134, 0.4469], ["O", 0.4471, 0.7394, 0.6651], ["Si", 0.2088, 0.6421, 0.3098], ["O", 0.7295, 0.0211, 0.7753], ["Si", 0.5092, 0.0866, 0.4688], ["Si", 0.5391, 0.4295, 0.2664], ["O", 0.409, 0.1049, 0.3245], ["O", 0.1295, 0.3123, 0.3332], ["O", 0.1346, 0.083, 0.5665], ["Si", 0.4742, 0.8038, 0.4368], ["O", 0.4911, 0.8564, 0.2991], ["O", 0.1106, 0.4695, 0.4023], ["O", 0.4734, 0.9495, 0.7132], ["O", 0.4297, 0.3055, 0.7797], ["O", 0.9734, 0.0201, 0.3647], ["O", 0.7359, 0.7986, 0.7424], ["O", 0.2349, 0.0424, 0.7511], ["O", 0.5005, 0.7555, 0.3845], ["O", 0.4101, 0.3993, 0.3035], ["O", 0.905, 0.6752, 0.5032], ["O", 0.7791, 0.5962, 0.5881], ["O", 0.6781, 0.1605, 0.8391], ["O", 0.543, 0.2872, 0.2561], ["Si", 0.2668, 0.0925, 0.3457], ["O", 0.3992, 0.1002, 0.8303], ["Si", 0.8399, 0.5496, 0.5437], ["Si", 0.7809, 0.7433, 0.5934], ["O", 0.8086, 0.7872, 0.238], ["O", 0.5423, 0.0437, 0.6217], ["Si", 0.0781, 0.6604, 0.6997], ["Si", 0.4082, 0.854, 0.2509], ["O", 0.465, 0.6174, 0.5379], ["O", 0.7617, 0.5162, 0.4299], ["Si", 0.5261, 0.1128, 0.8644], ["H", 0.2526, 0.3603, 0.2151], ["H", 0.5468, 0.4949, 0.1885], ["H", 0.4611, 0.716, 0.2064], ["H", 0.8678, 0.7709, 0.2166], ["H", 0.6368, 0.3119, 0.912], ["H", 0.2272, 0.7933, 0.8582], ["H", 0.8804, 0.7761, 0.8381], ["H", 0.5173, 0.9283, 0.9014]]}, "structure_after_r2scan": {"lattice_angstrom": [[11.0, 0.0, 0.0], [-5.5, 9.526, 0.0], [0.0, 0.0, 27.729]], "sites_fractional": [["Mo", 0.0978, 0.6299, 0.0601], ["S", 0.7651, 0.2973, 0.0026], ["S", 0.7645, 0.2964, 0.1156], ["Mo", 0.2637, 0.9625, 0.0605], ["S", 0.9327, 0.6307, 0.0035], ["S", 0.9307, 0.629, 0.1164], ["Mo", 0.0971, 0.1291, 0.0598], ["S", 0.7651, 0.7958, 0.0031], ["S", 0.763, 0.7958, 0.116], ["Mo", 0.263, 0.462, 0.0592], ["S", 0.9313, 0.1295, 0.0031], ["S", 0.9301, 0.1294, 0.1158], ["Mo", 0.4309, 0.7969, 0.0593], ["S", 0.0969, 0.4636, 0.003], ["S", 0.0971, 0.462, 0.116], ["Mo", 0.4301, 0.2954, 0.0596], ["S", 0.0976, 0.9622, 0.0037], ["S", 0.0967, 0.9627, 0.1165], ["Mo", 0.5976, 0.6295, 0.0591], ["S", 0.2635, 0.2952, 0.0031], ["S", 0.2638, 0.2962, 0.116], ["Mo", 0.7643, 0.963, 0.0593], ["S", 0.4304, 0.6294, 0.003], ["S", 0.4298, 0.6285, 0.1148], ["Mo", 0.5977, 0.1308, 0.059], ["S", 0.2634, 0.7966, 0.0034], ["S", 0.265, 0.7962, 0.1164], ["Mo", 0.7657, 0.4634, 0.0591], ["S", 0.4279, 0.1274, 0.0038], ["S", 0.4316, 0.1301, 0.1162], ["Mo", 0.9309, 0.7956, 0.0601], ["S", 0.5974, 0.462, 0.003], ["S", 0.5987, 0.463, 0.1148], ["Mo", 0.9307, 0.2962, 0.0594], ["S", 0.5977, 0.9635, 0.0028], ["S", 0.5984, 0.9652, 0.115], ["O", 0.2136, 0.2025, 0.4754], ["O", 0.0241, 0.6867, 0.756], ["Si", 0.0031, 0.8819, 0.3697], ["Si", 0.0319, 0.6849, 0.8124], ["O", 0.5424, 0.0742, 0.5241], ["Si", 0.2929, 0.4157, 0.2957], ["Si", 0.7829, 0.7188, 0.2909], ["O", 0.0674, 0.5003, 0.3117], ["O", 0.5925, 0.5872, 0.7935], ["Si", 0.1698, 0.2206, 0.5304], ["O", 0.5402, 0.5847, 0.7039], ["O", 0.4836, 0.7462, 0.7588], ["O", 0.3204, 0.7048, 0.4494], ["O", 0.4849, 0.7994, 0.2076], ["O", 0.0563, 0.6531, 0.431], ["Si", 0.1881, 0.6424, 0.4134], ["O", 0.6883, 0.1639, 0.2952], ["Si", 0.9408, 0.216, 0.5833], ["O", 0.6447, 0.2423, 0.447], ["O", 0.0126, 0.3588, 0.6144], ["Si", 0.8318, 0.9616, 0.769], ["Si", 0.8162, 0.53, 0.8641], ["O", 0.3257, 0.5711, 0.309], ["O", 0.595, 0.8952, 0.5644], ["O", 0.6004, 0.8192, 0.4738], ["O", 0.7208, 0.9944, 0.3544], ["O", 0.373, 0.091, 0.4623], ["O", 0.4593, 0.0117, 0.2424], ["Si", 0.5984, 0.443, 0.785], ["O", 0.3162, 0.2061, 0.3891], ["O", 0.5596, 0.2336, 0.9117], ["Si", 0.3214, 0.1617, 0.7953], ["Si", 0.082, 0.5245, 0.6002], ["O", 0.1409, 0.0681, 0.6633], ["O", 0.7168, 0.4233, 0.5177], ["O", 0.243, 0.6943, 0.7227], ["O", 0.0267, 0.2297, 0.5329], ["O", 0.1902, 0.1717, 0.8221], ["Si", 0.0509, 0.3924, 0.3546], ["O", 0.2144, 0.358, 0.2449], ["Si", 0.6585, 0.3914, 0.4629], ["O", 0.8958, 0.7044, 0.8379], ["O", 0.6738, 0.4311, 0.8333], ["O", 0.8943, 0.2662, 0.36], ["O", 0.924, 0.1261, 0.2917], ["O", 0.9467, 0.0979, 0.6164], ["O", 0.9713, 0.5221, 0.56], ["O", 0.6737, 0.7338, 0.6293], ["Si", 0.5289, 0.093, 0.6759], ["O", 0.5079, 0.48, 0.2186], ["O", 0.5101, 0.9701, 0.4331], ["O", 0.1172, 0.6347, 0.6421], ["O", 0.9579, 0.217, 0.8262], ["Si", 0.7879, 0.3785, 0.7218], ["Si", 0.0303, 0.1242, 0.8085], ["Si", 0.7995, 0.1354, 0.3236], ["Si", 0.5872, 0.6836, 0.7512], ["O", 0.1925, 0.1252, 0.3034], ["O", 0.2254, 0.5611, 0.5706], ["O", 0.4599, 0.9678, 0.887], ["O", 0.6708, 0.751, 0.3168], ["O", 0.9863, 0.0884, 0.7504], ["O", 0.7541, 0.7908, 0.5405], ["Si", 0.5204, 0.6462, 0.6538], ["O", 0.7825, 0.1694, 0.568], ["O", 0.8307, 0.3095, 0.7662], ["O", 0.2984, 0.3681, 0.5471], ["O", 0.9297, 0.501, 0.6971], ["O", 0.1405, 0.8407, 0.6866], ["O", 0.6953, 0.4482, 0.7408], ["O", 0.9214, 0.7805, 0.3247], ["Si", 0.0503, 0.0324, 0.615], ["Si", 0.8035, 0.188, 0.8039], ["Si", 0.3465, 0.5196, 0.5696], ["O", 0.6713, 0.2384, 0.6906], ["O", 0.9563, 0.5332, 0.8403], ["O", 0.7856, 0.5072, 0.9186], ["O", 0.3858, 0.1002, 0.6736], ["Si", 0.5338, 0.1406, 0.2806], ["Si", 0.9195, 0.6633, 0.4463], ["O", 0.2595, 0.7429, 0.2638], ["Si", 0.2255, 0.0077, 0.6945], ["O", 0.9056, 0.9564, 0.8222], ["O", 0.4088, 0.5172, 0.6219], ["O", 0.1809, 0.806, 0.8315], ["O", 0.4987, 0.3663, 0.4568], ["Si", 0.4098, 0.7887, 0.7151], ["O", 0.9498, 0.865, 0.6087], ["O", 0.2412, 0.7196, 0.3608], ["Si", 0.6021, 0.8369, 0.339], ["O", 0.7064, 0.5489, 0.2857], ["Si", 0.0564, 0.1346, 0.3209], ["O", 0.1704, 0.9364, 0.3649], ["Si", 0.6187, 0.051, 0.5707], ["O", 0.9353, 0.8013, 0.4191], ["Si", 0.6069, 0.7846, 0.5301], ["Si", 0.3499, 0.2201, 0.4473], ["O", 0.4601, 0.75, 0.6646], ["Si", 0.2244, 0.6421, 0.31], ["O", 0.736, 0.0333, 0.7778], ["Si", 0.5206, 0.0924, 0.4681], ["Si", 0.5552, 0.4288, 0.2662], ["O", 0.4245, 0.104, 0.3255], ["O", 0.1477, 0.3144, 0.3345], ["O", 0.1489, 0.0954, 0.5664], ["Si", 0.4861, 0.8134, 0.4369], ["O", 0.5077, 0.8581, 0.2997], ["O", 0.1279, 0.4737, 0.4027], ["O", 0.4858, 0.9599, 0.7124], ["O", 0.4376, 0.318, 0.778], ["O", 0.9934, 0.0271, 0.3659], ["O", 0.7476, 0.8142, 0.7426], ["O", 0.2437, 0.0532, 0.7516], ["O", 0.5134, 0.7595, 0.386], ["O", 0.4296, 0.4022, 0.3046], ["O", 0.9195, 0.6793, 0.5035], ["O", 0.7911, 0.6028, 0.5882], ["O", 0.6872, 0.1739, 0.843], ["O", 0.5597, 0.2863, 0.2576], ["Si", 0.2827, 0.0936, 0.3463], ["O", 0.4098, 0.1172, 0.8308], ["Si", 0.8512, 0.5541, 0.5441], ["Si", 0.7941, 0.7507, 0.5928], ["O", 0.84, 0.8004, 0.2404], ["O", 0.5529, 0.0577, 0.621], ["Si", 0.0886, 0.6698, 0.7005], ["Si", 0.4255, 0.8514, 0.2507], ["O", 0.475, 0.6303, 0.5367], ["O", 0.7741, 0.5221, 0.4299], ["Si", 0.5336, 0.1293, 0.8667], ["H", 0.2705, 0.3658, 0.217], ["H", 0.546, 0.4781, 0.1868], ["H", 0.4318, 0.712, 0.19], ["H", 0.7822, 0.7714, 0.2117], ["H", 0.6383, 0.3313, 0.9122], ["H", 0.2312, 0.8107, 0.8604], ["H", 0.885, 0.7884, 0.8374], ["H", 0.5178, 0.9456, 0.9069]]}, "definitions": "The barrier for holes is the channel's valence edge less the insulator's, and that for electrons is the insulator's conduction edge less the channel's. By our own rule, the glass's valence edge passes over one filled level for every 20 anions, which in oxides usually puts it 0.2 to 0.7 eV under the highest, and with nitrogen can put it further. Its conduction edge passes over up to as many empty levels that are spread over fewer than ten atoms.", "notes_on_the_results": {"why_null": "The main method's barriers for electrons are left null, as their mean misses the measurements on this pair by over 1 eV. So are any other method's that miss by as much, and any estimate that is made from them. Those for holes share the same line-up and weren't compared, so they're doubtful too."}, "run_times": ["r²SCAN and HSE06 on the channel in our DFT code, 2 runs (3 to 12 atoms): 8 to 30 s each on 16 vCPUs (AMD EPYC, Intel Xeon).", "melt, quench and vibrations of the glass with PET-MAD, 6 runs (117 atoms): 2,438 to 2,602 s each on 4 vCPUs (AMD EPYC).", "r²SCAN relaxation of the glass in our DFT code, 6 runs (117 atoms): 114 to 294 s each on 16 vCPUs (AMD EPYC, Intel Xeon).", "levels of the glass in our DFT code, once with HSE06 and twice with dielectric-dependent PBE0, 6 runs (117 atoms): 205 to 374 s each on 16 vCPUs (AMD EPYC, Intel Xeon).", "melt and quench of the film with PET-MAD, 16 runs (138 atoms): 1,742 to 2,291 s each on 4 vCPUs (AMD EPYC).", "relaxation of the sheet on the film with PET-MAD and D3, 16 runs (174 atoms): 276 to 835 s each on 4 vCPUs (AMD EPYC).", "r²SCAN+rVV10 relaxation of the stack in our DFT code, 16 runs (174 atoms): 51 to 294 s each on 16 vCPUs (AMD EPYC, Intel Xeon)."]}